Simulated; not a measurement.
{"formula": "CuAlSe2", "space_group": "I-42d", "property": "surface energy and band edges", "of": {"face": "(1 0 2)", "termination": "CuAlSe2, with CuAlSe2 at 1.97 Å beneath it as cut"}, "method": {"name": "r²SCAN on a slab, with HSE06 for the band edges that are marked so", "program": "dft", "known_error": "In our tests on ten faces, ionisation energies were on average 0.4 eV off in HSE06 and 0.8 in r²SCAN, and up to 1.1 and 1.7 too low (MgO), and seven faces' affinities 0.3 and 0.4 eV off on average, and up to 0.9 and 1.2; the surface energy is untested."}, "notes": ["The band edges are the crystal's own, and leave out the face's states in the gap.", "The cut breaks 4.5 Al–Se (2.40 Å) and 4.5 Cu–Se (2.42 Å) bonds per nm², for the two new faces together.", "The slab is bare and stoichiometric. A learned potential (PET-OMat) chose its cut and starting positions, from which r²SCAN relaxed it, with its middle held. A reconstruction may have been missed.", "The remaining notes are on the crystal's structure and ground state.", "r²SCAN puts Cu's and Ag's filled d levels too high, so such a compound's gap is typically 0.6 to 1.1 eV too narrow, and can close."], "caution": "Some of these results are doubtful; see the notes after them.", "values": {"surface_energy_J_per_m2": 0.53, "ionisation_energy_eV": 5.35, "electron_affinity_eV": 3.85, "ionisation_energy_hse06_eV": 6.01, "electron_affinity_hse06_eV": 3.72, "gap_at_face_eV": 0.9, "filled_surface_states_above_valence_top_eV": 0.21, "empty_surface_states_below_conduction_bottom_eV": 0.4, "tensile_surface_stress_averaged_over_directions_N_per_m": 0.5, "outer_atoms_move_out_from_slab_middle_A": {"Se": {"least": -0.03, "greatest": 0.43}, "Al": {"least": -0.9, "greatest": -0.6}, "Cu": -0.57}}, "structure": {"cell": {"a": 5.595, "c": 11.046}, "sites": [["Cu", "4a", 0, 0, 0], ["Al", "4b", 0, 0, 0.5], ["Se", "8d", 0.2526, 0.25, 0.125]], "relaxed_in": "r²SCAN", "starting_structure": "a measured one from the Crystallography Open Database", "slab": {"atoms": 72, "thickness_A": 17.7, "surface_cell": {"a": 5.59, "b": 15.72, "gamma": 90.0}}}, "ground_state": {"method": "r²SCAN", "program": "dft", "energy_above_hull_meV_per_atom": 0, "magnetic_order": "none"}, "notes_on_the_results": {"notes": ["Relaxing moves Al atoms by up to 1.0 Å, so the values are of a face that has rearranged, and may no longer end as it was cut."]}, "run_times": {"this_property": ["The learned potential PET-OMat, first guess at the structure, which DFT may not use (8 atoms): 5 s on 4 vCPUs (AMD EPYC).", "The learned potential PET-OMat, screening and relaxations of candidate slabs, 3 runs (at most 128 atoms): from 33 s (1 face) to 3.2 min (13 faces) on 16 vCPUs (Intel Xeon), summing to 4.5 min.", "r²SCAN relaxation in a fixed cell, 6 runs (cell with vacuum): from 73 s (24 atoms, 9 k-points, 6 steps) to 11 min (48 atoms, 6 k-points, 6 steps) on 16 vCPUs, summing to 33 min.", "r²SCAN single point, 6 runs: from 6 s (8 atoms, 63 k-points) to 35 s (24 atoms, 9 k-points, cell with vacuum) on 4 vCPUs (AMD EPYC), summing to 1.8 min.", "r²SCAN single point, 7 runs (cell with vacuum): from 22 s (24 atoms, 12 k-points) to 5.8 min (48 atoms, 12 k-points) on 16 vCPUs, summing to 16 min.", "r²SCAN single point with band energies, 3 runs (cell with vacuum): from 3.0 min (40 atoms, 12 k-points, bands at 29 k-points) to 15 min (72 atoms, 12 k-points, bands at 18 k-points) on 16 vCPUs, summing to 21 min.", "r²SCAN single point with band energies (8 atoms, 75 k-points, bands at 1 k-point): 9 s on 4 vCPUs (AMD EPYC).", "HSE06 single point with band energies (8 atoms, 75 k-points, bands at 1 k-point): 38 s on 16 vCPUs (AMD EPYC).", "HSE06 single point, 2 runs (24 atoms, cell with vacuum): 2.6 min (4 k-points) and 3.8 min (6 k-points) on 16 vCPUs (AMD EPYC).", "HSE06 single point (48 atoms, 6 k-points, cell with vacuum): 44 min on 32 vCPUs (AMD EPYC).", "Together these used 45 vCPU-hours.", "These runs were for 3 cuts of its faces together."]}}